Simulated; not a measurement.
{"formula": "K4Eu2UGe4O16", "space_group": "P-1", "property": "magnetic ground state among collinear orders", "method": {"name": "r²SCAN", "program": "dft", "known_error": "On compounds whose moments are Eu's in our tests, it told rightly whether a magnet has a net moment or is an antiferromagnet in 40 of 65, gave a net moment to 25 of the 51 antiferromagnets, and gave moments to all 6 that have no magnetic order."}, "notes": ["The moments are spins alone, and a site's is that within a sphere whose radius is about 0.4 of its atom's shortest bond.", "The values with spin–orbit coupling rest on a further run, with no atom moved and the spins started along c. All the others leave it out.", "r²SCAN puts Eu's filled 4f levels too high, which narrows the gap of a compound of divalent Eu or closes it, and its volume can be 5% too small. It also binds trivalent Eu too weakly, by about 0.6 eV for each Eu atom beyond its usual error, in our test against measurement.", "Beside the open 4f shell of trivalent Ce, Eu or Yb, the gap in r²SCAN usually opens at the 4f levels, and was 4 to 8 times too narrow in our tests on five oxides."], "caution": "Some of these results are doubtful; see the notes after them.", "structure": {"cell": {"a": 6.982, "b": 6.979, "c": 9.936, "alpha": 94.41, "beta": 98.78, "gamma": 110.88}, "sites": [["K", "2i", 0.3325, 0.6917, 0.0348], ["K", "2i", 0.4609, 0.7425, 0.3984], ["Eu", "2i", 0.0216, 0.7724, 0.5997], ["U", "1a", 0, 0, 0], ["Ge", "2i", 0.1245, 0.33, 0.7353], ["Ge", "2i", 0.4645, 0.2605, 0.2639], ["O", "2i", 0.0237, 0.5657, 0.3699], ["O", "2i", 0.0425, 0.2773, 0.8908], ["O", "2i", 0.0697, 0.8604, 0.8585], ["O", "2i", 0.1187, 0.1267, 0.6201], ["O", "2i", 0.3106, 0.3148, 0.3697], ["O", "2i", 0.3314, 0.1096, 0.1032], ["O", "2i", 0.3731, 0.8465, 0.649], ["O", "2i", 0.3928, 0.498, 0.7931]], "relaxed_in": "r²SCAN", "starting_structure": "a measured one from the Crystallography Open Database"}, "values": {"magnetic_order": "ferromagnetic", "kind_of_order_is_decided_in_this_method": false, "net_moment_μB_per_formula_unit": 12.0, "magnetisation_T": 0.32, "site_moments_μB": {"Eu": 5.92}, "with_spin_orbit": {"sizes_of_spin_moments_μB": {"Eu": 5.89}, "net_spin_moment_μB_per_formula_unit": 11.94}, "without_it_on_the_same_k_points": {"sizes_of_spin_moments_μB": {"Eu": 5.92}, "net_spin_moment_μB_per_formula_unit": 12.0}, "list_of_orders": [{"order": "spins opposed in none of the Eu–Eu pairs at 3.95 Å, none at 4.04 Å, none at 6.79 Å and all at 8.43 Å", "energy_meV_per_magnetic_atom": -0.2}, {"order": "spins opposed in none of the Eu–Eu pairs at 3.95 Å, none at 4.04 Å, all at 6.79 Å and all at 8.43 Å", "energy_meV_per_magnetic_atom": -0.2}, {"order": "spins opposed in none of the Eu–Eu pairs at 3.95 Å, none at 4.04 Å, all at 6.79 Å and none at 8.43 Å", "energy_meV_per_magnetic_atom": 0.0}, {"order": "parallel spins", "energy_meV_per_magnetic_atom": 0}, {"order": "spins opposed in all of the Eu–Eu pairs at 3.95 Å, all at 4.04 Å, none at 6.79 Å and none at 8.43 Å", "energy_meV_per_magnetic_atom": 0.1}]}, "ground_state": {"method": "r²SCAN", "program": "dft", "energy_above_hull_meV_per_atom": 0}, "notes_on_the_results": {"notes": ["By their coarse meshes of k-points, the list's energies can be several meV off.", "The lowest orders that were compared lie within 1 meV per magnetic atom of each other, so in this method the crystal would order only below about 10 K, if at all, unless other pairs of spins couple more strongly.", "Its Eu has a moment of about 6 μB, which marks it as trivalent, or nearly so. The real trivalent ion has no moment in its ground state, since its orbital moment, which is left out here, cancels its spin. r²SCAN also puts its one empty majority-spin 4f level at or just above the Fermi level, which closes any real gap or makes it far too narrow.", "The magnetic order is undecided, since the lowest states are too close to rank with confidence. One of them has opposed spins and no net moment, and the values are for another.", "This is the lowest state found from 16 collinear starts. The list's distances and energies, per Eu, are from rougher runs with fewer k-points, on the structure relaxed from parallel spins. The differences below zero are too small for those runs to tell, and weren't followed up. In the rougher runs, an opposed order at +0.4 meV per Eu has a gap in r²SCAN that is 0.08 eV wider than parallel spins'. The list leaves out further states, from +0.3 up."]}}